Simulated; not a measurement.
{"property": "adsorption energy", "adsorbate": "CF", "adsorbate_name": "carbon monofluoride", "adsorbate_formula": "CF", "surface": "bare TiN(100)", "series": ["Adsorption of CFx on bare TiN(100), changing the number of F", "Adsorption of CF on the metals, nitrides and oxides that meet in selective deposition, changing the surface"], "definition": "The energy of the slab with one adsorbate, less those of the relaxed clean slab and the free adsorbate, so that a negative one means binding. It has no zero-point, thermal or spin–orbit term.", "method": "Plane-wave PAW DFT, with a dipole correction and Gaussian smearing of 0.2 eV, extrapolated to none. r²SCAN+rVV10 relaxed the slabs at a cutoff of 570 eV with a shifted 2×2 mesh, and their energies are single points with a Γ-centred 3×3 mesh. rev-vdW-DF2, vdW-DF2 and RPBE each relaxed the lowest structure and its references again, with no search of its own (so a looser form may be lower in it) and with the slab scaled to its own lattice, at 510 eV (570 for vdW-DF2). The free adsorbate is in a box, at Γ with 0.01 eV of smearing. The DFT code's cutoffs are the middle of a smooth edge, and its single points have its search for lower electronic states. The slab's runs have no spin, and that with the adsorbate was tested for a magnetic state.", "slab": "The slab was cut from the bulk crystal, with 4 atomic layers. The lowest 2 are held at the bulk's places. Its cell has 52 Ti and 52 N, and one adsorbate on one side, which is 0.86 per nm².", "search": "The learned potential PET-MAD with D3 and another learned potential proposed poses from 208 starts and 24 further moves. DFT took a few steps in 9 trials, and went on to relax 3. The search was for the whole molecule, and didn't look for its reactions, whose products may lie much lower. Starts were put in contact, so a barrier may lie between the gas and a structure here.", "known_errors": "Against 5 measured energies of small molecules on RuO₂, IrO₂ and TiN, r²SCAN+rVV10 failed our check. It missed them by 0.47 eV on average (41% of their mean), mostly binding too strongly. The other methods' errors in the energies were 31% in rev-vdW-DF2, 17% in vdW-DF2 and 36% in RPBE. None of those adsorbates had F. Against the RPA on its own structures, on Cu, Ru, Mo and TiN, r²SCAN+rVV10 bound molecules more strongly by 0.42 eV on average (44%, in 38 cases), and atoms and radicals by 0.45 eV (12%, in 17). rev-vdW-DF2 did so by 21% and 13%. In 70 random cases, two searches that were at least as thorough as this one differed by over 0.05 eV in five (by up to 1.2 eV, or about 50%), and in a sixth only one of them found a minimum with the molecule whole. So a lower structure is missed in a few per cent or more. In 25 cases, 1.3 to 2 times the area moved the energy by 0.02 eV on average (1%), and 0.19 at most. On ten metallic faces two more held layers moved CO's and O's energies by 0.06 eV on average (2%), and by 0.13 at most. ", "adsorption_energy_eV": {"r²SCAN+rVV10": -3.5, "rev-vdW-DF2": -3.44, "vdW-DF2": -3.02, "RPBE": -2.94}, "agreement": "The 4 functionals agree on the sign. They span 0.56 eV, or 16% of r²SCAN+rVV10's value.", "lower_product_from_another_start": {"about": "So in r²SCAN+rVV10 the whole adsorbate is at best metastable. The barrier to this wasn't calculated and may be high, and other products may lie lower.", "binding": "It is split into C (bonded to the surface's N and Ti) and F (bonded to the surface's Ti). Within the adsorbate 1 C–F bond opened.", "energy_from_the_same_zero_eV": {"r²SCAN+rVV10": -5.14, "rev-vdW-DF2": -4.83, "vdW-DF2": -4.79, "RPBE": -4.25}}, "in_r²SCAN+rVV10": {"geometry": {"about": "A bond here is a distance within 0.4 Å of the sum of two covalent radii, or 0.3 Å with H.", "binding": "Its C is bonded to 1 N and 2 Ti of the surface, in a hollow with no atom of the next layer beneath it.", "bonds_to_the_surface": {"adsorbate C to surface Ti (which had 5 N among its neighbours)": {"ang": [2.18, 2.18], "bond_index_ICOBI": [0.56, 0.56]}, "adsorbate C to surface N (which had bonds to 5 Ti)": {"ang": [1.39], "bond_index_ICOBI": [1.18]}}, "height_of_its_lowest_C_over_the_outermost_N_and_Ti_ang": 1.24, "its_most_changed_bonds_free_and_adsorbed_ang": {"C–F": [[1.275, 1.426]]}, "largest_move_in_the_slab_but_for_H_ang": {"Ti": 0.13}, "shortest_distance_to_its_periodic_images_ang": 10.04}, "parts_of_the_energy_eV": {"straining_the_slab": 0.48, "straining_the_adsorbate": 0.37, "joining_the_two_in_those_shapes": -4.35}, "rVV10's_term_within_the_whole_eV": -0.16, "bader_charges_e": {"net_on_the_adsorbate's_atoms": -0.34, "at_its_closest_bonds_before_and_after": {"surface Ti (which had 5 N among its neighbours)": [1.84, 1.85], "adsorbate C": [0.68, 0.35], "surface N (which had bonds to 5 Ti)": [-1.78, -1.68]}}, "dipole_of_the_free_adsorbate_debye": 0.84, "work_function_clean_and_covered_eV": [2.78, 3.34], "d_band_centre_of_the_clean_site_from_the_fermi_level_eV": {"Ti": 0.83}, "moments_muB": {"free_adsorbate": 1.0, "clean_slab": 0.0, "slab_with_the_adsorbate": 0.0, "of_which_on_the_adsorbate_by_hirshfeld": 0.0}, "vibrations": {"about": "Harmonic and unscaled. The slab is fixed but for atoms bonded to the adsorbate (unless 6.5 or more times as heavy as their partner), so some modes are partly the slab's. The zero-point change is with all of it fixed. The adsorbed list has only modes with over 12% of their kinetic energy on the adsorbate. Modes against the surface are rough, and those under 100 cm⁻¹ aren't listed.", "free_per_cm": [1294], "adsorbed_per_cm": [1040, 862, 627, 495, 442, 416, 341, 259, 242, 236, 113], "change_of_zero_point_energy_on_adsorption_eV": 0.09}, "structure": {"about": "In Å, from the slab's nearest atom, with z along the outward normal.", "cell_ang": [[10.77, 0.0, 0.0], [0.0, 10.77, 0.0], [0.0, 0.0, 23.0]], "adsorbate": ["C -0.53 0.36 1.23", "F 0.27 -0.17 2.28"], "nearest_atoms_of_the_slab": ["N 0.00 0.00 0.00", "Ti -0.45 2.17 0.02", "Ti -2.18 -0.40 0.02", "N -2.57 1.71 -0.02", "Ti 2.16 0.44 -0.09", "Ti 0.41 -2.17 -0.09", "N 1.63 2.50 0.06", "N -1.68 -2.47 0.06", "Ti -0.05 0.03 -2.06", "N 2.46 -1.64 0.06", "N -0.45 2.10 -2.05", "N -2.11 -0.39 -2.05"]}}, "as_the_other_functionals_relaxed_it": {"rev-vdW-DF2": {"lattice_longer_by_percent": 0.1, "bond_from_its_C_to_Ti_ang": 2.19}, "vdW-DF2": {"lattice_longer_by_percent": 2.5, "bond_from_its_C_to_Ti_ang": 2.24}, "RPBE": {"lattice_longer_by_percent": 1.2, "bond_from_its_C_to_Ti_ang": 2.21}}, "orbital_levels_from_the_vacuum_eV": {"about": "An empty level within 1.2 eV of the vacuum is left out.", "r²SCAN+rVV10": {"free_adsorbate": {"highest_filled": -5.08, "lowest_empty": -3.77}}}, "runs_below": "They are those on the slab with its adsorbate, and any that ran out of memory. The references' had like inputs, and are left out with their warnings. The first steps were stopped after six on purpose, which the DFT code can call a failure.", "run_times": ["relaxations with a learned potential, and not DFT (106 atoms): 22 s on one shared H100.", "search for poses with the learned potential PET-MAD-S 1.6.0 and D3 (106 atoms): 473 s on 16 vCPUs (AMD EPYC).", "r²SCAN+rVV10 first steps from several poses in the DFT code, 3 runs (106 atoms): 248 to 641 s each on 8 vCPUs (AMD EPYC).", "r²SCAN+rVV10 relaxation (106 atoms): 285 s on 8 vCPUs (AMD EPYC).", "r²SCAN+rVV10 forces at displaced structures, for vibrations, in the DFT code (106 atoms): 1,654 s on 8 vCPUs (AMD EPYC).", "r²SCAN+rVV10 single point (106 atoms): 723 s on 16 vCPUs (AMD EPYC).", "r²SCAN+rVV10 single point (106 atoms): 352 s on 8 vCPUs (AMD EPYC).", "rev-vdW-DF2 relaxation, 2 runs (106 atoms): 125 to 133 s each on 8 vCPUs (AMD EPYC).", "rev-vdW-DF2 single point, 2 runs (106 atoms): 110 to 134 s each on 8 vCPUs (AMD EPYC).", "vdW-DF2 relaxation, 2 runs (106 atoms): 235 to 288 s each on 8 vCPUs (AMD EPYC).", "vdW-DF2 single point, 2 runs (106 atoms): 116 to 119 s each on 8 vCPUs (AMD EPYC).", "RPBE relaxation, 2 runs (106 atoms): 112 to 130 s each on 8 vCPUs (AMD EPYC).", "RPBE single point, 2 runs (106 atoms): 81 to 93 s each on 8 vCPUs (AMD EPYC)."]}